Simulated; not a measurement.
{"step": "CHCHCHCHC* → CHCCHCHC* + H*", "face": "η₂-CuAl(001)", "about": "Part of a network of reactions for the thermal atomic layer deposition of CuAl on itself. The slab was cut from the crystal at rev-vdW-DF2's lattice (a = 12.064, b = 4.085, c = 6.914 Å), and is 11.3 Å thick, with its lowest 70% of atoms held and Al and Cu outermost. That cell is monoclinic, with β = 124.9°. In rev-vdW-DF2 it had the lowest surface energy of 43 endings of 6 low-index faces that aren't polar, each in its smallest cell, at chemical potentials midway between those of the film's equilibria with its two neighbouring solids. In rev-vdW-DF2's tests of this slab with Cl, CO and an adatom, a finer k-mesh than the energies' moved an energy of adsorption by up to 0.02 eV (1.6%), a wider cell (where the site was the same) by 0.01 eV (1.1%), and more held layers by 0.05 eV (3.6%), where the percentages are of those energies' mean size. The film is taken to be this form of the crystal, though it may grow in another, or be amorphous.", "method": "Plane-wave PAW DFT in our DFT code. rev-vdW-DF2 made the structures and vibrations, from starts that learned potentials proposed, and r²SCAN+rVV10, optB88-vdW and RPBE are single points on those structures. optB88-vdW is close kin to rev-vdW-DF2, so their agreement shows little, and RPBE has no dispersion, so it binds large fragments too weakly. A star marks what is adsorbed. Each fragment is alone in its cell on a clean face, where a film that grows is crowded and rough. Energies are electronic, with no zero-point energy unless they say so. The slab is Al60Cu55, with its lowest 80 atoms held, in a cell of 1.23 nm² by 27.5 Å, with a dipole correction. Its k-mesh is 2×2 shifted for structures and 3×3 shifted for energies, which are extrapolated from a Gaussian smearing of 0.2 eV. Each energy had a search for lower electronic states. rev-vdW-DF2's also tested for a magnet, and the other methods have spin only where it found one. Wavenumbers are with the slab held still, so by the reduced mass the stretch of a bond to one of its atoms is too low, by up to about half where that atom is much the lighter. Reactants and products are each at their lowest found, and apart, from runs that aren't among those timed here. Atoms count as bonded within 1.22 times the sum of their covalent radii plus 0.1 Å, and hollows of different stacking aren't told apart.", "search": "The learned potential PET-MAD began 18 scans and 40 guesses with the bonds half made, and refined the lowest, which it also tried at 24 other places. Another learned potential climbed from 32 copies of the lowest tops. DFT tried 3 of the lowest paths, and a lower one may exist. Moves between sites and conformers are taken to be faster than the step. One calculator jumped between all these structures, which is the likely cause of any warning on its trajectory's energy.", "known_errors": ["Against 15 barriers of small molecules on Ru, Rh, Ir and NiAl, derived from measurements (three are those of functionals that match molecular beams, one of them RPBE), the mean absolute error was 0.41 eV (46% of the mean size) in rev-vdW-DF2, 0.50 (55%) in r²SCAN+rVV10, 0.35 (39%) in optB88-vdW and 0.16 (18%) in RPBE. On average rev-vdW-DF2 put the 7 from the gas 0.56 eV (77%) too low, the 5 splittings on the surface 0.29 eV (31%) too low and the 3 recombinations 0.28 eV (22%) too high. In rev-vdW-DF2, 29 differences between them of over 0.2 eV (0.87 on average) were 58% off, and 86% had the right sign. So rev-vdW-DF2 missed our pass mark (0.2 eV and 25%, with differences under 50% off and 85% right in sign). RPBE met it. Trends between faces are barely tested. No measured case had a halogen, a precursor or a large ligand, or was on Mo or a silicide.", "A random 162 steps were searched again on PET-MAD alone, about three times as hard and from another seed. In rev-vdW-DF2 its top was over 0.1 eV lower (about 14% of a typical barrier) in 24, and that much higher in 11. Only 10 of the lower ones were converged saddles that lead to the products, and those were at most 0.5 eV lower.", "As a test of the program alone, VASP made r²SCAN+rVV10 single points on the same structures for 1099 steps of smaller fragments without spin. Its barriers differed from our DFT code's by a mean 0.004 eV (0.6% of their mean size), and by at most 0.03."], "outcome": "The top is a saddle that was converged on DFT's forces, with a negative curvature along its mode. DFT relaxations from its two sides gave the structures before and after it. Those could stop at 0.05 eV/Å, so either may be a shelf and no true minimum.", "top_above_the_reactants_eV": {"rev-vdW-DF2": 1.36, "r²SCAN+rVV10": 1.54, "optB88-vdW": 1.39, "RPBE": 1.6, "range": "0.24 eV, 16% of their mean size (0.18 eV without RPBE)"}, "reaction_energy_eV": {"rev-vdW-DF2": 0.35, "r²SCAN+rVV10": 0.47, "optB88-vdW": 0.26, "RPBE": 0.52, "range": "0.26 eV, 65% of their mean size (0.21 eV without RPBE)", "signs": "agree"}, "rates": {"about": "By transition-state theory, at kT/h over the highest in free energy of the top and the two sides, with no tunnelling, diffusion or count of equivalent paths. Where two fragments meet, a constant is per site, and is to be multiplied by both coverages. The adsorbate's atoms vibrate harmonically on a rigid slab, with imaginary modes and those under 50 cm⁻¹ raised to that, which understates the entropy of what is loosely bound.", "°C": [200, 300, 400], "forward": {"rev-vdW-DF2_zero_point_change_to_the_top_eV": -0.25, "rev-vdW-DF2_prefactor_over_the_top_at_300_°C_per_s": "3.9e+12", "log10_rate_constant_per_s": {"rev-vdW-DF2": [0.6, 2.8, 4.4], "r²SCAN+rVV10": [-1.3, 1.2, 3.0], "optB88-vdW": [0.4, 2.6, 4.2], "RPBE": [-1.8, 0.8, 2.6], "range": [2.4, 2.0, 1.8], "range_without_RPBE": [1.9, 1.6, 1.4]}}, "backward": {"rev-vdW-DF2_zero_point_change_to_the_top_eV": -0.08, "rev-vdW-DF2_prefactor_over_the_top_at_300_°C_per_s": "8.9e+12", "log10_rate_constant_per_s": {"rev-vdW-DF2": [3.0, 4.8, 6.0], "r²SCAN+rVV10": [2.3, 4.2, 5.6], "optB88-vdW": [1.9, 3.8, 5.2], "RPBE": [2.3, 4.2, 5.5], "range": [1.1, 1.0, 0.8], "range_without_RPBE": [1.1, 1.0, 0.8]}}}, "in_rev-vdW-DF2": {"apart": {"CHCHCHCHC*": "C to 2 Al and 2 Cu; C to 1 Al", "CHCCHCHC*": "C to 2 Al and 2 Cu; C to 1 Al (×2)", "H*": "H to 1 Al"}, "along_the_path": {"before": {"eV_against_the_top_on_the_structures_mesh": -1.11, "parting_C6–H7_Å": 1.11, "bonded": "C to 2 Al and 2 Cu; C to 1 Al; C to 2 Al"}, "top": {"eV_against_the_top_on_the_structures_mesh": 0.0, "parting_C6–H7_Å": 1.6, "bonded": "C to 2 Al and 2 Cu; C to 1 Al (×2); H to 1 Al"}, "after": {"eV_against_the_top_on_the_structures_mesh": -0.85, "parting_C6–H7_Å": 3.18, "bonded": "C to 2 Al and 2 Cu; C to 1 Al (×2); H to 1 Al"}}, "at_the_top": {"bonds_to_the_slab_Å": {"C1–Al(s)": [1.94, 2.04], "C1–Cu(s)": [2.14, 2.18], "C6–Al(s)": [2.04], "H7–Al(s)": [1.87], "C8–Al(s)": [1.99]}, "own_bonds_Å": {"C1–C2": 1.47, "C2–H3": 1.1, "C2–C4": 1.37, "C4–H5": 1.1, "C4–C6": 1.46, "C6–C8": 1.37, "C8–H9": 1.1}, "bader_charge_e": -3.09, "bader_charges_e": {"C1": -1.5, "C2": -0.02, "H3": 0.01, "C4": -0.03, "H5": 0.02, "C6": -0.55, "H7": -0.36, "C8": -0.68, "H9": 0.02}, "work_function_eV": {"clean": 4.09, "with_it": 4.21}, "d_band_centre_of_the_bonded_atoms_when_clean_eV": -3.45, "largest_move_of_a_slab_atom_Å": 0.56, "wavenumbers_cm-1": "1203i 107 146 202 259 291 320 399 461 521 579 676 697 731 770 854 898 980 1050 1109 1154 1323 1392 1438 2937 3003 3034", "structure_Å": "C1 0.00 0.00 1.02; C2 -0.21 -0.28 2.44; H3 0.06 0.49 3.18; C4 -0.69 -1.48 2.90; H5 -0.78 -1.66 3.98; C6 -0.98 -2.52 1.93; H7 -2.50 -2.52 1.42; C8 -0.51 -3.81 1.95; H9 0.07 -4.14 2.84; Al(s) -0.89 -1.59 0.11; Cu(s) -1.64 0.93 -0.01; Cu(s) 1.65 -0.98 -0.02; Al(s) 0.89 1.47 0.10; Al(s) -3.93 -2.83 0.26; Al(s) -0.54 -4.92 0.30"}}, "run_times": ["a search for a fragment's poses with the learned potential PET-MAD (124 atoms): 1,214 s on 16 vCPUs (AMD EPYC).", "a search for a step's saddles with the learned potential PET-MAD (124 atoms): 1,554 s on 16 vCPUs (Intel Xeon).", "rev-vdW-DF2 search for a saddle and its ends in our DFT code, with the learned potential PET-MAD choosing the steps, 2 runs (124 atoms): 895 to 1,124 s each on 16 vCPUs (AMD EPYC, Intel Xeon).", "rev-vdW-DF2 relaxation of a slab in our DFT code (115 atoms): 109 s on 16 vCPUs (Intel Xeon).", "rev-vdW-DF2 single point on a slab in our DFT code, with a search for lower electronic states, 3 runs (115 to 124 atoms): 61 to 696 s each on 16 vCPUs (AMD EPYC, Intel Xeon).", "r²SCAN+rVV10 single point on a slab in our DFT code, with a search for lower electronic states, 2 runs (115 to 124 atoms): 171 to 405 s each on 16 vCPUs (AMD EPYC, Intel Xeon).", "optB88-vdW single point on a slab in our DFT code, with a search for lower electronic states, 2 runs (115 to 124 atoms): 74 to 266 s each on 16 vCPUs (AMD EPYC, Intel Xeon).", "RPBE single point on a slab in our DFT code, with a search for lower electronic states, 2 runs (115 to 124 atoms): 41 to 43 s each on 16 vCPUs (AMD EPYC).", "searches for saddles and their ends with a learned potential, and not DFT (124 atoms): 28 s on one shared H100.", "rev-vdW-DF2 force constants of an adsorbate by finite differences in our DFT code, 2 runs (124 atoms): 518 to 2,115 s each on 16 vCPUs (AMD EPYC, Intel Xeon)."]}